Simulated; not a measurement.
{"formula": "Ni5Pt", "space_group": "Cmmm", "property": "a calculation that gave no result", "of": {"calculation": "small strains"}, "method": {"name": "small strains, for the crystal as relaxed in r²SCAN", "program": "The DFT code for the ground state"}, "notes": ["The remaining notes are on the crystal's structure and ground state.", "r²SCAN can give a metal moments that are too large, or that the real one lacks, and can choose the wrong order."], "structure": {"cell": {"a": 3.586, "b": 10.672, "c": 3.585}, "sites": [["Ni", "2a", 0, 0, 0], ["Ni", "4i", 0, 0.3287, 0], ["Ni", "4j", 0, 0.1712, 0.5], ["Pt", "2c", 0.5, 0, 0.5]], "relaxed_in": "r²SCAN", "starting_structure": "a calculated one from the Alexandria database"}, "ground_state": {"method": "r²SCAN", "program": "dft", "energy_above_hull_meV_per_atom": 8, "magnetic_order": "ferromagnetic"}, "notes_on_the_results": {"notes": ["A strained cell's electrons did not reach self-consistency."]}, "run_times": {"this_calculation": ["r²SCAN relaxation in a fixed cell for the elastic constants, 4 runs (6 atoms, 19×19×19 k-mesh, spin-polarised): from 9.2 min (3 steps) to 13 min (5 steps) on 16 vCPUs (AMD EPYC), summing to 44 min.", "r²SCAN relaxation in a fixed cell for the elastic constants, with its SCF unconverged, 4 runs (6 atoms, 19×19×19 k-mesh, spin-polarised): 12 to 25 min each on 16 vCPUs (AMD EPYC), summing to 76 min.", "Together these used 32 vCPU-hours."]}}